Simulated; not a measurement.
{"formula": "BaCu2SiSeS3", "space_group": "P1", "property": "phonon spectrum", "method": {"name": "harmonic phonons by finite displacements in r²SCAN", "program": "The DFT code for the forces and phonopy 4.13 for the dynamical matrices, with our own scripts for the force constants, their interpolation and the sums", "known_error": "In our tests of r²SCAN on insulators without moments, the highest optical frequency at Γ, without any longitudinal shift, was typically 1.3% from the measured one (91 crystals) and the entropy at 298 K 1.2% (62), with nine in ten within about 6 and 4%, but one soft polar mode was 30% too low. Those tests had phonopy's usual interpolation, and not this one, which hasn't been tested against measurement. It's least sure for the softest sound waves, which it can make too stiff or too soft, and so for the displacements, above all in layers, chains or molecules."}, "notes": ["The force constants are from frozen waves at 8 distinct wavevectors, on a superlattice that is at least 12 Å across.", "The LO–TO splitting is from Born charges and ε∞ found by perturbation theory with r²SCAN.", "The optical frequencies at Γ are without the shift of the longitudinal modes.", "The sums over the modes are given whether or not the crystal survives to each temperature, and leave out anharmonicity and thermal expansion.", "An instability between the calculated wavevectors could be missed, as could a weak one to a uniform strain.", "The Debye temperature is that of a Debye spectrum with the same mean frequency, and can lie far from the usual one, which rests on the sound waves.", "Wavevectors q are in the reciprocal axes of the conventional cell.", "The remaining notes are on the crystal's structure and ground state.", "r²SCAN puts Cu's and Ag's filled d levels too high, so such a compound's gap is typically 0.6 to 1.1 eV too narrow, and can close."], "caution": "The crystal's structure or ground state is in some doubt; see the notes after the results.", "values": {"has_imaginary_modes": false, "highest_frequency_cm-1": 533, "optical_frequencies_at_gamma_cm-1": [42, 46, 68, 83, 85, 100, 128, 134, 146, 172, 177, 200, 203, 236, 277, 321, 332, 342, 451, 490, 510], "highest_longitudinal_frequency_at_gamma_cm-1": 533, "frequencies_at_zone_boundary_cm-1": {"q = (0, 1/2, 0)": [28, 45, 56, 59, 68, 74, 84, 92, 111, 120, 127, 145, 160, 183, 191, 225, 230, 285, 315, 327, 345, 463, 498, 521], "q = (1/2, 1/2, 1/2)": [28, 44, 49, 60, 69, 79, 86, 91, 104, 118, 139, 140, 162, 183, 194, 220, 234, 286, 311, 327, 346, 460, 499, 520], "q = (0, 0, 1/2)": [31, 38, 49, 53, 63, 69, 83, 94, 106, 125, 134, 140, 171, 179, 200, 202, 239, 277, 321, 332, 346, 461, 490, 519], "q = (0, 1/2, 1/2)": [40, 48, 58, 61, 74, 80, 85, 91, 102, 119, 127, 143, 161, 184, 191, 222, 232, 286, 315, 326, 344, 459, 498, 527], "q = (1/2, 1/2, 0)": [41, 46, 53, 59, 78, 83, 86, 90, 96, 119, 135, 144, 159, 180, 193, 224, 234, 286, 311, 327, 349, 465, 497, 520], "q = (1/2, 0, 0)": [42, 52, 63, 64, 72, 74, 84, 96, 109, 113, 123, 146, 172, 190, 202, 214, 233, 270, 316, 325, 350, 459, 510, 516], "q = (1/2, 0, 1/2)": [56, 59, 63, 64, 69, 74, 84, 104, 105, 111, 123, 143, 173, 191, 203, 213, 232, 270, 317, 325, 352, 466, 509, 519]}, "dispersion_cm-1": {"(ζ, 0, 0)": {"ζ = 0": [0, 0, 0, 42, 47, 68, 83, 85, 100, 128, 135, 153, 172, 186, 200, 203, 238, 277, 321, 338, 343, 451, 510, 516], "ζ = 1/8*": [13, 22, 29, 50, 50, 68, 83, 86, 98, 126, 134, 153, 172, 186, 199, 205, 237, 276, 320, 336, 345, 452, 510, 515], "ζ = 1/4*": [26, 39, 46, 58, 68, 71, 84, 89, 93, 121, 132, 151, 173, 187, 200, 209, 235, 274, 318, 331, 348, 455, 511, 514], "ζ = 3/8*": [37, 50, 57, 64, 71, 75, 85, 92, 103, 115, 127, 148, 172, 189, 201, 212, 233, 271, 317, 327, 350, 458, 510, 515], "ζ = 1/2": [42, 52, 63, 64, 72, 74, 84, 96, 109, 113, 123, 146, 172, 190, 202, 214, 233, 270, 316, 325, 350, 459, 510, 516]}, "(0, ζ, 0)": {"ζ = 0": [0, 0, 0, 43, 47, 68, 84, 85, 102, 129, 139, 150, 172, 177, 200, 203, 237, 278, 322, 332, 345, 461, 495, 518], "ζ = 1/8*": [18, 20, 39, 43, 51, 69, 85, 86, 101, 124, 139, 147, 172, 179, 194, 208, 236, 280, 321, 331, 346, 461, 496, 518], "ζ = 1/4*": [28, 35, 43, 59, 67, 73, 86, 94, 100, 111, 134, 144, 170, 184, 189, 214, 235, 282, 319, 329, 346, 462, 497, 519], "ζ = 3/8*": [29, 43, 49, 62, 68, 78, 85, 94, 107, 116, 127, 145, 164, 184, 190, 221, 232, 284, 316, 327, 346, 463, 498, 521], "ζ = 1/2": [28, 45, 56, 59, 68, 74, 84, 92, 111, 120, 127, 145, 160, 183, 191, 225, 230, 285, 315, 327, 345, 463, 498, 521]}, "(0, 0, ζ)": {"ζ = 0": [0, 0, 0, 42, 50, 68, 83, 85, 117, 131, 135, 148, 174, 177, 202, 203, 239, 278, 321, 332, 344, 460, 490, 518], "ζ = 1/8*": [12, 15, 24, 43, 50, 68, 83, 86, 116, 131, 135, 147, 174, 178, 202, 203, 239, 277, 321, 332, 344, 460, 490, 518], "ζ = 1/4*": [22, 28, 43, 46, 52, 68, 82, 88, 112, 129, 135, 144, 172, 179, 201, 202, 239, 277, 321, 332, 345, 460, 490, 519], "ζ = 3/8*": [28, 36, 47, 52, 60, 68, 83, 92, 108, 127, 134, 142, 171, 179, 200, 202, 239, 277, 321, 332, 346, 461, 490, 519], "ζ = 1/2": [31, 38, 49, 53, 63, 69, 83, 94, 106, 125, 134, 140, 171, 179, 200, 202, 239, 277, 321, 332, 346, 461, 490, 519]}}, "density_of_states": {"bin_width_cm-1": 40, "percent_of_modes": [3, 21, 16, 9, 12, 9, 2, 6, 9, 0, 0, 4, 6, 2]}, "mean_frequency_cm-1": 198, "mean_frequency_by_element_cm-1": {"Ba": 81, "Cu": 111, "Si": 378, "Se": 145, "S": 254}, "debye_temperature_of_the_mean_frequency_K": 380, "widest_gap_cm-1": 99, "branch_groups": [{"branches": 17, "range_cm-1": [0, 242], "kinetic_energy_percent": {"Cu": 32, "S": 28, "Ba": 18, "Se": 16}}, {"branches": 1, "range_cm-1": [269, 286], "kinetic_energy_percent": {"S": 80, "Cu": 16}}, {"branches": 3, "range_cm-1": [311, 352], "kinetic_energy_percent": {"S": 75, "Cu": 10}}, {"branches": 1, "range_cm-1": [451, 469], "kinetic_energy_percent": {"Si": 60, "S": 35}}, {"branches": 2, "range_cm-1": [490, 533], "kinetic_energy_percent": {"Si": 60, "S": 40}}], "zero_point_energy_meV_per_atom": 36.9, "vibrational_free_energy_meV_per_atom": {"50 K": 36, "100 K": 31, "200 K": 10, "298 K": -21, "600 K": -156, "1000 K": -395}, "vibrational_entropy_J_per_K_mol_atoms": {"50 K": 5.4, "100 K": 13.5, "200 K": 25.7, "298 K": 34.3, "600 K": 50.8, "1000 K": 63.3}, "isochoric_heat_capacity_J_per_K_mol_atoms": {"50 K": 8.5, "100 K": 14.7, "200 K": 20.4, "298 K": 22.5, "600 K": 24.3, "1000 K": 24.7}, "isochoric_specific_heat_at_298_K_J_per_g_K": 0.385, "mean_on_site_force_constant_N_per_m": {"Ba": 63, "Cu": 69, "Si": 276, "Se": 131, "S": 151}, "rms_displacement_along_one_axis_at_298_K_Å": {"Ba": 0.119, "Cu": 0.157, "Si": 0.101, "Se": 0.116, "S": 0.115}, "rms_displacement_along_one_axis_at_0_K_Å": {"Ba": 0.043, "Cu": 0.059, "Si": 0.049, "Se": 0.046, "S": 0.055}, "rms_displacement_by_axis_at_298_K_Å": {"Ba": {"a": 0.12, "b": 0.133, "c": 0.118}, "Cu": {"a": 0.158, "b": 0.124, "c": 0.172}, "Si": {"a": 0.094, "b": 0.092, "c": 0.11}, "Se": {"a": 0.12, "b": 0.118, "c": 0.128}, "S": {"a": 0.104, "b": 0.101, "c": 0.127}}}, "structure": {"cell": {"a": 6.054, "b": 6.127, "c": 6.465, "alpha": 62.36, "beta": 80.13, "gamma": 60.09}, "sites": [["Ba", "1a", 0, 0, 0], ["Cu", "1a", 0.2113, 0.6539, 0.5994], ["Cu", "1a", 0.763, 0.4903, 0.3891], ["Si", "1a", 0.4966, 0.017, 0.4874], ["Se", "1a", 0.5123, 0.6314, 0.8092], ["S", "1a", 0.1663, 0.3917, 0.4798], ["S", "1a", 0.4911, 0.9528, 0.1918], ["S", "1a", 0.8251, 0.0584, 0.5011]], "relaxed_in": "r²SCAN", "starting_structure": "a calculated one from the Open Quantum Materials Database"}, "ground_state": {"method": "r²SCAN", "program": "dft", "energy_above_hull_meV_per_atom": 36, "magnetic_order": "none"}, "notes_on_the_results": {"notes": ["For the interpolation, each force constant, apart from the dipoles' part, which is summed by Ewald's method, is shared among its pair's periodic images, with weights that fall as the seventh power of their distance, and the shares are then adjusted to meet Born and Huang's conditions of rotational invariance and zero stress. That leaves the modes at the superlattice's own wavevectors as they were calculated.", "The zone's boundary is listed only where a wave doubles the cell. The softest mode there has 44% of its kinetic energy on Cu and 42% on Ba.", "The dispersion's lines are in the reciprocal axes of the conventional cell, and run from Γ up to the wave that doubles the primitive cell. A point with * is interpolated, which is least sure for the lowest branches, and can make a real mode imaginary, or an imaginary one real. At ζ = 0 the longitudinal modes have their shift for that direction.", "The remaining notes are on the crystal's structure and ground state.", "The crystal's relaxation moved far from the starting structure."]}, "run_times": {"this_property": ["r²SCAN single point, 51 runs (8 atoms, 192 k-points): 26 to 48 s each on 4 vCPUs (AMD EPYC), summing to 30 min.", "r²SCAN single point, 175 runs (16 atoms, 96 k-points): 9 to 27 s each on 16 vCPUs, summing to 49 min.", "r²SCAN DFPT permittivity and Born charges with their ground state (8 atoms, 100 k-points, further k-points of its own for the field's response): 25 s on 16 vCPUs (AMD EPYC).", "phonopy, phonon spectrum and thermal properties from given force constants (8 atoms): 3 s on 4 vCPUs (AMD EPYC).", "phonopy, phonon spectrum and thermal properties from given force constants (8 atoms): 20 s on 1 vCPU (Intel Xeon).", "phonopy, phonon density of states from given force constants (8 atoms): 8 s on 1 vCPU (Intel Xeon).", "phonopy, phonon dispersion from given force constants (8 atoms): 1 s on 1 vCPU (Intel Xeon).", "Together these used 15 vCPU-hours."]}}